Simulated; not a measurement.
{"formula": "MgZn3Ga", "space_group": "P2_1/m", "property": "plasma frequency and Fermi velocity", "method": {"name": "r²SCAN", "program": "The DFT code and BoltzTraP2 26.3.1", "known_error": "In our tests on 28 metals, its plasma frequencies missed the measured ones by 13% in the median and were mostly too high, most of all in the magnets Fe and FeSn, at 1.7 and 2.6 times the measured."}, "notes": ["BoltzTraP2 interpolated the bands from 924 irreducible k-points. The sums over the Fermi surface are at 300 K, without spin–orbit coupling. The plasma frequency is Drude's, unscreened. All electrons are taken to have one mean free path λ, which isn't calculated. Correlations that make electrons heavier are left out."], "structure": {"cell": {"a": 5.085, "b": 5.396, "c": 6.534, "beta": 111.63}, "sites": [["Mg", "2e", 0.216, 0.25, 0.2073], ["Zn", "2e", 0.7666, 0.25, 0.6556], ["Zn", "4f", 0.2349, 0.0083, 0.6659], ["Ga", "2e", 0.6251, 0.25, 0.977]], "relaxed_in": "r²SCAN", "starting_structure": "a calculated one from the Alexandria database"}, "values": {"plasma_frequency_eV": 5.34, "rms_fermi_velocity_1e5_m_per_s": 9.33, "resistivity_times_mean_free_path_1e-16_ohm_m2": 17.6, "lowest_plasma_frequency_eV": 4.59, "highest_plasma_frequency_eV": 5.7, "resistivity_times_mean_free_path_along_best_axis_1e-16_ohm_m2": 15.3, "resistivity_times_mean_free_path_along_worst_axis_1e-16_ohm_m2": 22.5}, "ground_state": {"method": "r²SCAN", "program": "dft", "energy_above_hull_meV_per_atom": 77, "magnetic_order": "none"}, "notes_on_the_results": {"notes": ["The plasma frequency is 5.70 eV at 2° from the normal to the bc plane, 5.65 along b and 4.59 at 2° from c, with a root mean square of 5.34. On their own k-mesh, these sums have 0.21 states per eV and atom at the Fermi level.", "The resistivity times λ is 15.3 × 10⁻¹⁶ Ω m² at 5° from the normal to the bc plane, 16.6 along b and 22.5 at 5° from c, with a harmonic mean of 17.6."]}, "run_times": {"this_property": ["r²SCAN single point with band energies, 5 runs (10 atoms, 294 k-points): from 11 s (bands at 126 k-points) to 19 s (bands at 924 k-points) on 16 vCPUs, summing to 81 s.", "BoltzTraP2, band interpolation and Boltzmann transport, 3 runs (10 atoms): from 10 s (5 bands, 126 irreducible k-points) to 16 s (6 bands, 924 irreducible k-points) on 4 vCPUs (Intel Xeon), summing to 36 s.", "Together these used 24 vCPU-minutes."]}}